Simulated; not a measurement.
{"formula": "CrPSe4", "space_group": "C2/m", "property": "magnetic ordering temperature, exchange couplings and magnons", "method": {"name": "r²SCAN+rVV10 fit to collinear orders' energies, with a classical Monte Carlo", "program": "The DFT code and UppASD 6.0.2", "known_error": "On insulators in our tests, it came within a quarter of the measured ordering temperature for 8 of 17, and was mostly too high."}, "notes": ["The couplings are from the energies of collinear orders, with the relaxed crystal held. 16 runs were made, in cells of up to 24 atoms. The k-meshes have 36 to 72 points.", "The Curie–Weiss temperature is much rougher than an ordering temperature, and can have the wrong sign where couplings compete.", "A coupling's neighbours are the number of such pairs that an atom of its first site has, on average.", "With the same couplings, quantum spins S would have mean-field and Curie–Weiss temperatures (S + 1)/S times as large as these classical ones.", "For Cr, Mn, Fe and Ni, r²SCAN's couplings are about 1.2 to 2.2 times too strong (judging by Alaei et al., arXiv:2504.15764). Classical spins order too low, which partly hides that in the temperature.", "The remaining notes are on the crystal's structure and ground state.", "Without a U, the gap in r²SCAN+rVV10 of a compound with moments on an open d shell can be several times too narrow.", "r²SCAN+rVV10 can choose the wrong magnetic order, or give one to a crystal that really has none."], "caution": "Some of these results are doubtful; see the notes after them.", "structure": {"cell": {"a": 11.559, "b": 7.596, "c": 6.42, "beta": 91.39}, "sites": [["Cr", "4g", 0, 0.2457, 0], ["P", "4i", 0.2046, 0, 0.8396], ["Se", "4i", 0.1255, 0, 0.1568], ["Se", "4i", 0.3989, 0, 0.8004], ["Se", "8j", 0.1345, 0.2401, 0.6979]], "relaxed_in": "r²SCAN+rVV10", "starting_structure": "a calculated one, made by putting other elements into a structure from the Materials Project or the Crystallography Open Database and relaxing it with the learned potential PET-OMat"}, "values": {"neel_temperature_K": 58, "mean_field_temperature_K": 145, "curie_weiss_temperature_K": 145, "model_keeps_the_order": true, "magnon_bandwidth_meV": 50, "mean_spins_with_what_they_induce_μB": {"Cr": 3.0}, "chief_couplings": [{"pair": "Cr–Cr", "distance_Å": 3.73, "neighbours": 1, "J_meV": 15.6}, {"pair": "Cr–Cr", "distance_Å": 3.86, "neighbours": 1, "J_meV": 13.5}, {"pair": "Cr–Cr", "distance_Å": 6.92, "neighbours": 4, "J_meV": 2.1}]}, "ground_state": {"method": "r²SCAN+rVV10", "program": "dft", "energy_above_hull_meV_per_atom": 0, "magnetic_order": "antiferromagnetic"}, "notes_on_the_results": {"notes": ["They are fitted to E = −Σ J e·e over pairs of unit vectors, so a positive J favours parallel spins. There are 7 couplings, out to 7.5 Å, which take in those of longer bonds. Of the couplings, 4 are too small to tell from none, and taken as none. The fit misses the energies by 1.4 meV per spin, where those energies span 40 meV per spin. So large a misfit could hide weak couplings that matter, so the results are rough.", "All of one atom's couplings add up to: Cr +37.6 meV.", "In the model this order is stable against every small turn, so no spiral, canting or other order lies lower.", "In one direction its order has next to no stiffness, since its layers or chains are hardly coupled or since couplings cancel, and a lone layer or chain of such spins never quite orders. So the Monte Carlo's figure is only an estimate: the temperature at which the order spreads across the finite sample that was simulated, or across one of its layers. Whether and where the real crystal orders would depend on its anisotropy and on quantum fluctuations, which are left out.", "The magnons are from linear spin-wave theory without anisotropy, and a softer mode lies below the long waves, so no speed is given for them."]}, "run_times": {"this_property": ["r²SCAN+rVV10 single point, 16 runs (spin-polarised): from 13 s (12 atoms, 72 k-points) to 26 s (24 atoms, 45 k-points) on 16 vCPUs (AMD EPYC), summing to 5.2 min.", "UppASD, classical Heisenberg Monte Carlo temperature scan with the model's ground state and spin waves (4 spins and 12 couplings per cell, supercells of some thousands of spins): 27 s on 16 vCPUs (Intel Xeon).", "Together these used 90 vCPU-minutes."]}}